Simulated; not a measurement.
{"fragment": "C2", "formula": "C2", "face": "IrAl(110)", "about": "Part of a network of reactions for the thermal atomic layer deposition of IrAl on itself. The slab was cut from the crystal at rev-vdW-DF2's lattice (a = 3.006 Å), and is 6.5 Å thick, with its lowest 50% of atoms held and Al and Ir outermost. In rev-vdW-DF2 it had the lowest surface energy, by only 1 to 3%, of 8 endings of 5 low-index faces that aren't polar, each in its smallest cell, at chemical potentials midway between those of the film's equilibria with its two neighbouring solids. In rev-vdW-DF2's tests of this slab with Cl, CO and an adatom, a finer k-mesh than the energies' moved an energy of adsorption by up to 0.04 eV (2.2%), a wider cell (where the site was the same) by 0.02 eV (1.0%), and more held layers by 0.08 eV (4.1%), where the percentages are of those energies' mean size.", "method": "Plane-wave PAW DFT. rev-vdW-DF2 made the structures and vibrations, from starts that learned potentials proposed, and r²SCAN+rVV10, optB88-vdW and RPBE are single points on those structures. optB88-vdW is close kin to rev-vdW-DF2, so their agreement shows little, and RPBE has no dispersion, so it binds large fragments too weakly. A star marks what is adsorbed. Each fragment is alone in its cell on a clean face, where a film that grows is crowded and rough. Energies are electronic, with no zero-point energy unless they say so. The slab is Al32Ir32, with its lowest 32 atoms held, in a cell of 1.02 nm² by 20 Å, with a dipole correction. Its k-mesh is 2×2 shifted for structures and 3×3 for energies, which are extrapolated from a Gaussian smearing of 0.2 eV. Each energy had a search for lower electronic states. rev-vdW-DF2's also tested for a magnet, and the other methods have spin only where it found one. Free molecules and solids were relaxed in rev-vdW-DF2 too, in cells and meshes of their own, and each method has one cutoff for them and the slab. Atoms count as bonded within 1.22 times the sum of their covalent radii plus 0.1 Å, and hollows of different stacking aren't told apart. Wavenumbers are with the slab held still, so by the reduced mass the stretch of a bond to one of its atoms is too low, by up to about half where that atom is much the lighter.", "search": "The learned potential PET-MAD relaxed 40 starts, which were made by docking it at random sites. It then tried 16 changes to the lowest. Another learned potential relaxed 48 more starts. DFT relaxed 2 of the proposed structures.", "known_errors": ["Against 9 binding energies of H, O and small molecules on Ru, Rh and Ir, derived from measurements, the mean absolute error was 0.33 eV (29% of the mean size) in rev-vdW-DF2, 0.49 (43%) in r²SCAN+rVV10, 0.33 (29%) in optB88-vdW and 0.29 (25%) in RPBE. In rev-vdW-DF2, all of them were too strong. RPBE's error is mostly that of NH₃ and two alkanes, which it binds too weakly or not at all. In rev-vdW-DF2, 7 differences between them of over 0.2 eV (0.61 on average) were 25% off, and 100% had the right sign. So rev-vdW-DF2 missed our pass mark (0.2 eV and 25%, with differences under 50% off and 85% right in sign). Trends between faces are barely tested. No measured case had a halogen, a precursor or a large ligand, or was on Mo or a compound.", "No measured case had B, Si, P, a bare cluster or a C–C scission, and the error in an energy of formation grows with each atom.", "A random 75 early fragments were searched again, about three times as hard and from another seed. In rev-vdW-DF2 that found a state over 0.1 eV lower (3% of a mean formation energy) in 6 of them, by at most 0.8 eV. The larger ones among them had had about 50 to 65 starts on PET-MAD, where later ones have 112."], "formation_energy_eV": {"reaction": "2 CH4(g) → C2* + 4 H2(g)", "rev-vdW-DF2": 3.51, "r²SCAN+rVV10": 3.7, "optB88-vdW": 3.53, "RPBE": 4.15, "range": "0.64 eV, 17% of their mean size (0.19 eV without RPBE)", "signs": "agree"}, "formation_energy_per_atom_eV": {"rev-vdW-DF2": 1.76, "r²SCAN+rVV10": 1.85, "optB88-vdW": 1.76, "RPBE": 2.07}, "in_rev-vdW-DF2": {"bonded": "C to 2 Al and 1 Ir (×2)", "bonds_to_the_slab_Å": {"C1–Ir(s)": [2.01], "C1–Al(s)": [2.17, 2.17], "C2–Ir(s)": [2.01], "C2–Al(s)": [2.17, 2.17]}, "own_bonds_Å": {"C1–C2": 1.3}, "bader_charge_e": -1.43, "bader_charges_e": {"C1": -0.71, "C2": -0.71}, "work_function_eV": {"clean": 5.22, "with_it": 5.29}, "d_band_centre_of_the_bonded_atoms_when_clean_eV": -1.69, "largest_move_of_a_slab_atom_Å": 0.21, "wavenumbers_cm-1": "353 410 419 487 488 1593", "poses_and_their_eV_above_it_on_the_structures_mesh": [["C to 2 Al and 1 Ir (×2)", 0.0], ["C to 1 Al and 2 Ir (×2)", 0.53]], "structure_Å": "C1 0.00 0.00 1.11; C2 1.06 -0.75 1.11; Al(s) -0.45 -1.76 -0.09; Al(s) 1.51 1.01 -0.09; Ir(s) -1.27 0.90 -0.16; Ir(s) 2.33 -1.65 -0.16"}, "run_times": ["a search for a fragment's poses with the learned potential PET-MAD (66 atoms): 65 s on 16 vCPUs (Intel Xeon).", "relaxations with a learned potential, and not DFT (66 atoms): 3 s on one shared H100.", "rev-vdW-DF2 relaxation of a slab, 3 runs (64 to 66 atoms): 18 to 51 s each on 16 vCPUs (AMD EPYC).", "rev-vdW-DF2 single point on a slab, with a search for lower electronic states, 3 runs (64 to 66 atoms): 11 to 206 s each on 16 vCPUs (AMD EPYC, Intel Xeon).", "r²SCAN+rVV10 single point on a slab, with a search for lower electronic states, 2 runs (64 to 66 atoms): 68 to 90 s each on 16 vCPUs (AMD EPYC).", "optB88-vdW single point on a slab, with a search for lower electronic states, 2 runs (64 to 66 atoms): 19 to 34 s each on 16 vCPUs (AMD EPYC).", "RPBE single point on a slab, with a search for lower electronic states, 2 runs (64 to 66 atoms): 17 to 48 s each on 16 vCPUs (AMD EPYC, Intel Xeon).", "rev-vdW-DF2 force constants of an adsorbate by finite differences in the DFT code (66 atoms): 106 s on 16 vCPUs (AMD EPYC)."]}